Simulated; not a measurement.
{"material": "NiP on 3C-SiC(001)", "family": "contacts to silicon carbide", "design": {"semiconductor": "3C-SiC", "face": "(001)", "contact": "NiP"}, "name": "NiP on 3C-SiC(001)", "semiconductor": "3C-SiC", "semiconductor_face": "(001)", "contact": "NiP", "contact_structure": "relaxed from COD 1537574", "contact_space_group": "Pbca", "spin": "none, so any magnetic order is left out", "terminating_element": null, "segregated_element": null, "method": "Periodic cells of alternating semiconductor and contact, each with two interfaces and its own orientation of the contact, which takes the strain. The learned potential PET-MAD chose each cell's endings and arrangement. Our DFT code then relaxed all but the semiconductor's middle in r²SCAN (PAW, 480 eV). A barrier joins r²SCAN's Fermi level to the bulk's HSE06 band edges through the electrostatic potential in that middle, with spin–orbit coupling in the valence edge. It and the interface energy are means of the cell's two interfaces. The interface energy is against the bulk semiconductor and the strained contact, whose strain energy is the learned potential's, at the chemical potentials given, which are in the middle of any range that is left free, and against the pure element for any added atoms. That with no reservoir has each cell at the potentials that favour it least, of those that the two crystals allow. A relaxation has settled once its forces are under 0.12 eV/Å and the next step promises under 0.03 eV, or once they are under 0.35 eV/Å and two steps have gained under 0.03 eV.", "check_against_measurements": {"summary": "This method failed its comparison with measurements on such contacts. Against 8 published barriers of cleanly laid or reacted contacts on bare 6H-SiC, it was 0.39 eV off (root mean square), and 0.18 eV too high on average. Seven more, on oxygen-covered 3C-SiC, were 0.71 eV too low. Over all 15, the difference between two contacts was 0.51 eV off, which is worse than the 0.41 eV of predicting none, and had the right sign in only 12 of 23 pairs that differ by 0.2 eV or more. Most compounds, and interface energies, are unchecked. The calculated gaps are 0.11 to 0.14 eV under the measured ones in Hara's thesis (Kyoto University). So these values are this method's, and aren't known to be a real contact's.", "properties": {}}, "notes": ["with one cell, the barrier is that of the arrangement found, and another search could give a different one", "every interface is clean and at 0 K; the search lets the outer 3 to 4 Å of each crystal mix, which for a reactive metal can take up most or all of the contact, as that may be only 11 Å thick", "the search is short and can miss the lowest arrangement, and the barriers have no image lowering or band bending", "the k-mesh is shifted to leave out the zone's centre, so states at a band's very edge aren't sampled; a negative barrier means that the Fermi level lies in the band, and its size is rough", "VASP supplied the band edges' small steps from the k-mesh to the true extrema, and the spin–orbit shift"], "electron_barrier_eV": 0.29, "hole_barrier_eV": 1.93, "hse06_band_gap_eV": 2.22, "interface_energy_J_per_m2": 1.57, "interface_energy_with_no_reservoir_J_per_m2": 1.94, "values_are": "means over the cells", "cells_without_a_result": 0, "barrier_standard_error_eV": 0.27, "barrier_standard_error_is": "from the 0.27 eV by which such a contact's cells usually scatter", "chemical_potentials_against_the_elements_eV": {"Si": -0.36, "C": -0.36, "Ni": -0.47, "P": -0.47}, "cells": [{"contact_face": "(010)", "contact_strains_percent": [2.6, -4.8], "area_angstrom2": 56.9, "formula": "C54Ni37P36Si60", "electron_barrier_eV": 0.29, "hole_barrier_eV": 1.93, "interface_energy_J_per_m2": 1.57, "rough_electron_barriers_at_the_semiconductors_upper_and_lower_faces_from_the_field_in_its_middle_eV": [0.35, 0.23], "k_mesh": [4, 4, 1], "largest_force_eV_per_angstrom": 0.08, "relaxation_settled": true, "thickest_mixed_layer_angstrom": 0.0, "contact_atoms": 73, "contact_atoms_over_3.6_angstrom_from_the_semiconductors": 56, "structure_from_the_learned_potential": {"lattice_angstrom": [[6.157, 0.0, 0.0], [0.0, 9.236, 0.0], [1.215, 2.821, 37.322]], "species": ["P", "Ni", "Ni", "Ni", "P", "P", "P", "Ni", "Ni", "Ni", "P", "P", "Ni", "Ni", "P", "P", "Si", "Si", "Si", "Si", "Si", "Si", "C", "C", "C", "C", "C", "C", "Si", "Si", "Si", "Si", "Si", "Si", "C", "C", "C", "C", "C", "C", "Si", "Si", "Si", "Si", "Si", "Si", "C", "C", "C", "C", "C", "C", "Si", "Si", "Si", "Si", "Si", "Si", "C", "C", "C", "C", "C", "C", "Si", "Si", "Si", "Si", "Si", "Si", "C", "C", "C", "C", "C", "C", "Si", "Si", "Si", "Si", "Si", "Si", "C", "C", "C", "C", "C", "C", "Si", "Si", "Si", "Si", "Si", "Si", "C", "C", "C", "C", "C", "C", "Si", "Si", "Si", "Si", "Si", "Si", "C", "C", "C", "C", "C", "C", "Si", "Si", "Si", "Si", "Si", "Si", "C", "C", "C", "C", "C", "C", "Si", "Si", "Si", "Si", "Si", "Si", "Ni", "Ni", "Ni", "P", "P", "Ni", "P", "P", "Ni", "Ni", "Ni", "P", "P", "Ni", "P", "Ni", "P", "P", "P", "P", "P", "Ni", "Ni", "Ni", "Ni", "Ni", "Ni", "Ni", "Ni", "P", "P", "P", "P", "P", "P", "P", "P", "Ni", "Ni", "Ni", "Ni", "Ni", "Ni", "Ni", "Ni", "P", "P", "P", "P", "P", "P", "P", "P", "Ni", "Ni", "Ni", "Ni"], "cartesian_positions_angstrom": [[2.832, 1.251, -14.16], [5.045, 6.609, -14.229], [4.39, 8.924, -14.087], [4.41, 4.336, -14.018], [0.493, 8.109, -14.12], [0.447, 3.526, -14.104], [2.851, 5.919, -14.06], [5.123, 1.994, -13.835], [1.533, 4.57, -12.564], [1.787, 6.986, -12.512], [3.395, 3.5, -12.211], [5.814, 5.642, -12.256], [3.241, 1.342, -12.002], [5.841, 7.997, -12.023], [3.378, 8.308, -11.977], [6.032, 1.085, -11.905], [1.646, 1.49, -10.43], [4.45, 4.624, -10.428], [1.316, 7.71, -10.392], [1.837, 4.633, -10.38], [4.57, 1.503, -10.251], [4.666, 7.764, -10.199], [1.571, 3.063, -9.345], [4.678, 3.103, -9.286], [1.518, 6.166, -9.304], [1.529, 9.228, -9.279], [4.566, 6.162, -9.269], [4.606, 0.024, -9.124], [0.044, 3.085, -8.203], [3.099, 3.084, -8.196], [6.142, 6.142, -8.192], [3.045, 6.172, -8.171], [0.018, 0.012, -8.127], [3.045, 9.233, -8.127], [3.07, 4.621, -7.104], [0.009, 4.614, -7.103], [-0.0, 7.683, -7.086], [0.022, 1.562, -7.08], [3.074, 1.556, -7.082], [3.056, 7.692, -7.065], [4.619, 4.617, -6.004], [4.624, 1.548, -5.993], [1.539, 4.618, -5.991], [4.613, 7.692, -5.989], [1.545, 1.555, -5.978], [1.528, 7.689, -5.975], [1.54, 3.086, -4.897], [1.538, 6.152, -4.898], [1.538, 0.003, -4.902], [4.617, 3.084, -4.908], [4.618, 6.153, -4.908], [4.619, 0.002, -4.91], [3.079, 0.0, -3.81], [3.079, 3.079, -3.81], [3.079, 6.157, -3.81], [6.157, 0.0, -3.81], [6.157, 3.079, -3.81], [6.157, 6.157, -3.81], [3.079, 1.539, -2.721], [3.079, 4.618, -2.721], [3.079, 7.696, -2.721], [6.157, 1.539, -2.721], [6.157, 4.618, -2.721], [6.157, 7.696, -2.721], [4.618, 7.696, -1.633], [4.618, 1.539, -1.633], [4.618, 4.618, -1.633], [1.539, 7.696, -1.633], [1.539, 1.539, -1.633], [1.539, 4.618, -1.633], [4.618, 0.0, -0.544], [4.618, 3.079, -0.544], [4.618, 6.157, -0.544], [1.539, 0.0, -0.544], [1.539, 3.079, -0.544], [1.539, 6.157, -0.544], [0.0, 6.157, 0.544], [0.0, 0.0, 0.544], [0.0, 3.079, 0.544], [3.079, 6.157, 0.544], [3.079, 0.0, 0.544], [3.079, 3.079, 0.544], [0.0, 7.696, 1.633], [0.0, 1.539, 1.633], [0.0, 4.618, 1.633], [3.079, 7.696, 1.633], [3.079, 1.539, 1.633], [3.079, 4.618, 1.633], [1.539, 4.618, 2.721], [1.539, 7.696, 2.721], [1.539, 1.539, 2.721], [4.618, 4.618, 2.721], [4.618, 7.696, 2.721], [4.618, 1.539, 2.721], [1.539, 6.157, 3.81], [1.539, 0.0, 3.81], [1.539, 3.079, 3.81], [4.618, 6.157, 3.81], [4.618, 0.0, 3.81], [4.618, 3.079, 3.81], [3.081, 3.077, 4.902], [3.079, 6.147, 4.888], [3.081, 0.007, 4.892], [6.157, 3.066, 4.901], [6.154, 6.153, 4.889], [6.158, 0.008, 4.903], [3.065, 7.693, 5.956], [6.142, 4.606, 5.973], [6.146, 7.701, 5.977], [3.073, 4.614, 6.001], [3.107, 1.542, 6.011], [0.016, 1.538, 6.036], [4.589, 7.708, 7.035], [1.539, 7.676, 7.043], [1.506, 4.611, 7.061], [4.628, 4.62, 7.078], [1.588, 1.523, 7.11], [4.628, 1.546, 7.137], [4.562, 6.175, 8.104], [1.442, 6.135, 8.152], [1.59, 3.094, 8.165], [1.615, 9.184, 8.164], [4.607, 9.223, 8.2], [4.66, 3.109, 8.259], [3.001, 6.026, 9.167], [6.039, 6.553, 9.179], [0.061, 8.993, 9.201], [0.095, 2.973, 9.27], [3.099, 3.384, 9.307], [3.114, 8.972, 9.311], [0.418, 1.382, 10.781], [3.006, 7.3, 10.967], [3.019, 4.899, 11.183], [0.853, 3.965, 11.215], [4.974, 6.23, 11.228], [2.605, 2.582, 11.387], [1.038, 8.534, 11.404], [4.637, 1.701, 11.548], [3.022, 0.297, 11.525], [5.688, 4.903, 12.808], [0.093, 7.213, 12.837], [1.924, 5.959, 12.935], [4.054, 8.042, 12.867], [5.645, 0.316, 12.993], [3.995, 3.513, 12.932], [0.123, 2.633, 12.933], [1.748, 1.211, 13.086], [0.938, 3.419, 14.817], [0.919, 7.997, 14.79], [4.73, 1.045, 14.858], [4.811, 5.689, 14.749], [3.172, 2.604, 14.838], [3.156, 7.204, 14.716], [2.496, 0.288, 14.971], [2.545, 4.912, 14.874], [0.111, 4.844, 16.318], [0.118, 0.216, 16.321], [5.574, 2.532, 16.294], [5.593, 7.138, 16.284], [1.656, 1.793, 16.397], [1.696, 6.378, 16.363], [4.028, 4.081, 16.37], [4.01, 8.637, 16.385], [0.936, 4.081, 18.277], [0.962, 8.689, 18.247], [4.744, 1.775, 18.245], [4.772, 6.368, 18.25], [2.492, 2.524, 18.34], [2.519, 7.132, 18.33], [3.215, 4.826, 18.335], [3.211, 0.204, 18.336], [0.107, 2.608, 19.787], [0.136, 7.226, 19.722], [5.572, 0.299, 19.714], [5.584, 4.918, 19.798], [4.018, 3.364, 19.83], [4.033, 7.962, 19.849], [1.662, 1.051, 19.804], [1.675, 5.662, 19.82], [0.913, 3.406, 21.754], [0.973, 7.939, 21.668], [4.787, 1.108, 21.643], [4.838, 5.668, 21.794], [3.19, 2.604, 21.785], [3.274, 7.222, 21.855], [2.523, 0.277, 21.713], [2.491, 4.916, 21.77]]}, "structure_relaxed_in_r2scan": {"lattice_angstrom": [[6.157, 0.0, 0.0], [0.0, 9.236, 0.0], [1.236, 2.956, 37.416]], "species": ["P", "Ni", "Ni", "Ni", "P", "P", "P", "Ni", "Ni", "Ni", "P", "P", "Ni", "Ni", "P", "P", "Si", "Si", "Si", "Si", "Si", "Si", "C", "C", "C", "C", "C", "C", "Si", "Si", "Si", "Si", "Si", "Si", "C", "C", "C", "C", "C", "C", "Si", "Si", "Si", "Si", "Si", "Si", "C", "C", "C", "C", "C", "C", "Si", "Si", "Si", "Si", "Si", "Si", "C", "C", "C", "C", "C", "C", "Si", "Si", "Si", "Si", "Si", "Si", "C", "C", "C", "C", "C", "C", "Si", "Si", "Si", "Si", "Si", "Si", "C", "C", "C", "C", "C", "C", "Si", "Si", "Si", "Si", "Si", "Si", "C", "C", "C", "C", "C", "C", "Si", "Si", "Si", "Si", "Si", "Si", "C", "C", "C", "C", "C", "C", "Si", "Si", "Si", "Si", "Si", "Si", "C", "C", "C", "C", "C", "C", "Si", "Si", "Si", "Si", "Si", "Si", "Ni", "Ni", "Ni", "P", "P", "Ni", "P", "P", "Ni", "Ni", "Ni", "P", "P", "Ni", "P", "Ni", "P", "P", "P", "P", "P", "Ni", "Ni", "Ni", "Ni", "Ni", "Ni", "Ni", "Ni", "P", "P", "P", "P", "P", "P", "P", "P", "Ni", "Ni", "Ni", "Ni", "Ni", "Ni", "Ni", "Ni", "P", "P", "P", "P", "P", "P", "P", "P", "Ni", "Ni", "Ni", "Ni"], "cartesian_positions_angstrom": [[2.828, 1.13, -14.143], [5.036, 6.479, -14.276], [4.377, 8.793, -14.216], [4.34, 4.212, -14.097], [0.441, 8.03, -14.137], [0.395, 3.452, -14.117], [2.843, 5.845, -14.108], [5.098, 1.876, -13.998], [1.483, 4.5, -12.576], [1.796, 6.926, -12.548], [3.367, 3.471, -12.221], [5.81, 5.67, -12.255], [3.182, 1.318, -11.968], [5.889, 7.981, -11.992], [3.372, 8.304, -12.025], [6.033, 1.076, -11.926], [1.615, 1.512, -10.418], [4.439, 4.63, -10.421], [1.37, 7.71, -10.396], [1.866, 4.642, -10.389], [4.566, 1.498, -10.267], [4.653, 7.757, -10.214], [1.571, 3.072, -9.33], [4.67, 3.092, -9.284], [1.532, 6.174, -9.301], [1.53, 9.233, -9.276], [4.581, 6.166, -9.256], [4.603, 0.02, -9.134], [0.038, 3.09, -8.207], [3.099, 3.083, -8.193], [6.152, 6.146, -8.195], [3.053, 6.178, -8.168], [0.015, 0.014, -8.132], [3.047, 9.235, -8.129], [3.072, 4.622, -7.099], [0.009, 4.617, -7.1], [0.005, 7.687, -7.081], [0.023, 1.563, -7.08], [3.074, 1.556, -7.076], [3.06, 7.696, -7.06], [4.619, 4.618, -6.004], [4.626, 1.548, -5.996], [1.54, 4.619, -5.994], [4.617, 7.696, -5.99], [1.544, 1.555, -5.979], [1.531, 7.692, -5.975], [1.54, 3.087, -4.896], [1.538, 6.153, -4.897], [1.538, 0.005, -4.899], [4.618, 3.083, -4.906], [4.618, 6.155, -4.906], [4.621, 0.004, -4.906], [3.079, 0.0, -3.81], [3.079, 3.079, -3.81], [3.079, 6.157, -3.81], [6.157, 0.0, -3.81], [6.157, 3.079, -3.81], [6.157, 6.157, -3.81], [3.079, 1.539, -2.721], [3.079, 4.618, -2.721], [3.079, 7.696, -2.721], [6.157, 1.539, -2.721], [6.157, 4.618, -2.721], [6.157, 7.696, -2.721], [4.618, 7.696, -1.633], [4.618, 1.539, -1.633], [4.618, 4.618, -1.633], [1.539, 7.696, -1.633], [1.539, 1.539, -1.633], [1.539, 4.618, -1.633], [4.618, 0.0, -0.544], [4.618, 3.079, -0.544], [4.618, 6.157, -0.544], [1.539, 0.0, -0.544], [1.539, 3.079, -0.544], [1.539, 6.157, -0.544], [0.0, 6.157, 0.544], [0.0, 0.0, 0.544], [0.0, 3.079, 0.544], [3.079, 6.157, 0.544], [3.079, 0.0, 0.544], [3.079, 3.079, 0.544], [0.0, 7.696, 1.633], [0.0, 1.539, 1.633], [0.0, 4.618, 1.633], [3.079, 7.696, 1.633], [3.079, 1.539, 1.633], [3.079, 4.618, 1.633], [1.539, 4.618, 2.721], [1.539, 7.696, 2.721], [1.539, 1.539, 2.721], [4.618, 4.618, 2.721], [4.618, 7.696, 2.721], [4.618, 1.539, 2.721], [1.539, 6.157, 3.81], [1.539, 0.0, 3.81], [1.539, 3.079, 3.81], [4.618, 6.157, 3.81], [4.618, 0.0, 3.81], [4.618, 3.079, 3.81], [3.081, 3.08, 4.906], [3.08, 6.147, 4.89], [3.08, 0.009, 4.895], [6.157, 3.065, 4.905], [6.153, 6.155, 4.892], [6.157, 0.009, 4.907], [3.066, 7.691, 5.95], [6.143, 4.608, 5.966], [6.148, 7.7, 5.976], [3.075, 4.617, 5.998], [3.104, 1.546, 6.004], [0.015, 1.536, 6.037], [4.586, 7.702, 7.035], [1.543, 7.681, 7.044], [1.504, 4.612, 7.058], [4.632, 4.62, 7.081], [1.59, 1.528, 7.115], [4.621, 1.547, 7.14], [4.566, 6.171, 8.103], [1.448, 6.139, 8.142], [1.582, 3.099, 8.16], [1.621, 9.19, 8.161], [4.604, 9.212, 8.183], [4.654, 3.116, 8.256], [3.001, 6.044, 9.167], [6.048, 6.554, 9.18], [0.053, 8.995, 9.179], [0.092, 2.969, 9.276], [3.087, 3.386, 9.303], [3.119, 8.962, 9.321], [0.331, 1.336, 10.762], [2.997, 7.289, 10.99], [3.027, 4.886, 11.212], [0.847, 4.018, 11.218], [5.007, 6.245, 11.247], [2.536, 2.55, 11.381], [1.065, 8.585, 11.468], [4.598, 1.754, 11.525], [3.082, 0.277, 11.55], [5.657, 4.912, 12.835], [0.118, 7.219, 12.878], [1.926, 5.922, 12.939], [4.075, 7.989, 12.876], [5.591, 0.33, 12.947], [3.983, 3.48, 12.924], [0.15, 2.642, 12.92], [1.682, 1.117, 13.037], [0.959, 3.407, 14.824], [0.945, 7.988, 14.842], [4.726, 1.057, 14.849], [4.799, 5.667, 14.802], [3.194, 2.634, 14.899], [3.177, 7.215, 14.757], [2.509, 0.308, 14.953], [2.542, 4.934, 14.908], [0.13, 4.822, 16.339], [0.114, 0.203, 16.328], [5.585, 2.516, 16.304], [5.57, 7.122, 16.314], [1.656, 1.79, 16.405], [1.681, 6.388, 16.385], [4.044, 4.077, 16.404], [4.02, 8.663, 16.392], [0.957, 4.093, 18.322], [0.966, 8.712, 18.286], [4.757, 1.779, 18.284], [4.759, 6.389, 18.305], [2.505, 2.518, 18.36], [2.516, 7.13, 18.359], [3.223, 4.819, 18.37], [3.213, 0.2, 18.367], [0.111, 2.634, 19.813], [0.145, 7.249, 19.774], [5.581, 0.318, 19.771], [5.587, 4.945, 19.839], [4.035, 3.365, 19.86], [4.045, 7.976, 19.873], [1.662, 1.058, 19.831], [1.68, 5.676, 19.862], [0.959, 3.415, 21.79], [0.991, 7.967, 21.731], [4.75, 1.106, 21.696], [4.798, 5.677, 21.84], [3.196, 2.658, 21.847], [3.268, 7.288, 21.894], [2.498, 0.341, 21.788], [2.506, 4.977, 21.854]]}}], "notes_on_the_results": {"notes": ["the search could add or remove atoms at the chemical potentials given, as if from a reservoir, and the interface energy includes what that gained; had the two crystals been their only source, with pure elements left over, the same cells would give 1.94 J/m², or less if those elements reacted in turn"]}, "run_times": ["structure search with the learned potential PET-MAD (187 atoms): 1,171 s on 16 vCPUs (AMD EPYC).", "r²SCAN relaxation in our DFT code (187 atoms): 264 s on 16 vCPUs (Intel Xeon).", "r²SCAN single point in our DFT code (187 atoms): 1,226 s on 16 vCPUs (Intel Xeon)."]}